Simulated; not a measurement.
{"formula": "BiO(IO3)", "space_group": "Pca2_1", "property": "point defect", "of": {"defect": "O vacancy", "site": ["O", "4a", 0.1177, 0.2189, 0.3859]}, "method": {"name": "DD-RSH-CAM supercell at one k-point, with the atoms held where r²SCAN+rVV10 left them after a search in PBEsol, and corrected for its size", "program": "VASP 6.6.1, with our DFT code for the band gap and the permittivities, and pydefect 0.10.1 for the correction", "known_error": "Seven anion vacancies' levels were 0.2 eV from measured ones on average."}, "notes": ["In our tests on nine oxides of Zn, Cd or main-group metals, DD-RSH-CAM's gap was always wider than the measured one, by 0.7 eV on average. So this gap may be too wide, and levels may lie nearer one edge or both than is given.", "The remaining notes are on the crystal's structure and ground state.", "Without spin–orbit coupling, a wide gap in r²SCAN+rVV10 of an oxide of Bi is typically within about 10% of the measured edge of absorption.", "With spin–orbit coupling a gap in r²SCAN+rVV10 is usually too narrow, so it needn't be nearer the real one than the gap without."], "caution": "Some of these results are doubtful; see the notes after them.", "values": {"host_band_gap_eV": 4.23, "stable_charges": [2, 0], "further_charges_may_be_stable": true, "transition_levels": [{"charges": "+2/0", "above_valence_band_eV": 2.09, "below_conduction_band_eV": 2.13}]}, "structure": {"cell": {"a": 5.621, "b": 11.016, "c": 5.702}, "sites": [["Bi", "4a", 0.016, 0.1102, 0], ["I", "4a", 0.0021, 0.368, 0.4776], ["O", "4a", 0.1177, 0.2189, 0.3859], ["O", "4a", 0.1531, 0.7017, 0.227], ["O", "4a", 0.2398, 0.001, 0.7359], ["O", "4a", 0.2418, 0.4315, 0.1342]], "relaxed_in": "r²SCAN+rVV10", "starting_structure": "a measured one from the Crystallography Open Database"}, "ground_state": {"method": "r²SCAN+rVV10", "program": "our DFT code", "energy_above_hull_meV_per_atom": 0, "magnetic_order": "none"}, "notes_on_the_results": {"notes": ["Charges from +2 to 0 were calculated, in a supercell of 96 atoms whose images lie 11.4 Å apart. There, at one mean-value k-point, away from Γ, VASP relaxed seven defect structures with PBEsol, and then, with r²SCAN+rVV10, the best at each charge that the defect held. A relaxation stops, often at its first step in the second functional, once it is predicted to gain under 4 meV more in the first or 8 meV in the second, and that gain is counted. One that runs out of steps may have up to 50 meV left. The size correction (after Kumagai and Oba) uses a static permittivity of 17 to 41 by axis. Of three sites it is on the one that is lowest at a charge of +2, by 0.00 and 0.13 eV in PBEsol. Its other charges were started only there, and on another site its levels may differ. Of the four sites that O has, only three were calculated.", "VASP then ran DD-RSH-CAM on three of the defect's structures and on the perfect cell, with the atoms held. Those are the states that were stable in r²SCAN or might become so, and the hybrid hasn't tested any other charge. The valence-band top is the perfect cell's highest level, moved by r²SCAN's step from its k-point to the true top, and the gap of 4.2 eV is DD-RSH-CAM's by our DFT code. These values leave out spin–orbit coupling, which narrows the ground state's gap by 0.23 eV. DD-RSH-CAM's share of exact exchange falls from 100% at short range to 19% at long range, which is the inverse of the crystal's electronic permittivity, and is half way between at 0.4 Å.", "As the Fermi level rises through the gap, the defect's charge goes from +2 to 0. (+2/0) lies 2.09 eV above the valence-band top and 2.13 eV below the conduction-band bottom. It takes more than one electron at once (negative U), and there the charge +1 lies 0.34 eV higher. No negative state was found to be stable in the gap.", "Counting from the valence-band top, the study from r²SCAN+rVV10's energies, in HSE06's gap of 3.5 eV, has (+2/0) at 1.50 eV. That puts (+2/0) 2.04 eV below HSE06's conduction-band bottom.", "At a charge of +2, its nearest I (at first 1.84 Å away) moves about 0.6 Å outwards. At a charge of 0, its nearest I (at first 1.84 Å away) moves about 0.25 Å inwards.", "At a charge of +2, DD-RSH-CAM leaves a force of 1.6 eV/Å, net of any in the perfect cell, on an atom, so that state might gain up to some tenths of an eV by relaxing.", "No run was made at a negative charge, since the search stops where PBEsol shows no level of the defect's own for more electrons, so such a state isn't ruled out."]}, "run_times": {"this_property": ["Our DFT code, r²SCAN DFPT permittivity and Born charges with their ground state (24 atoms, 24 k-points, further k-points of its own for the field's response): 59 s on 16 vCPUs (Intel Xeon).", "Our DFT code, RPA@r²SCAN dielectric matrix at one q-point with its ground state (24 atoms, 2 k-points, 1,473 empty bands, 150 eV screening cutoff): 29 s on 16 vCPUs (AMD EPYC).", "Our DFT code, DD-RSH-CAM single point (24 atoms, 24 k-points): 98 s on 16 vCPUs (AMD EPYC).", "Our DFT code, DD-RSH-CAM's screened stand-in single point with band energies (24 atoms, 24 k-points, bands at 4 k-points): 4.0 min on 16 vCPUs (Intel Xeon).", "Our DFT code, r²SCAN single point (24 atoms, 24 k-points): 15 s on 4 vCPUs (AMD EPYC).", "Our DFT code, r²SCAN single point (24 atoms, 120 k-points): 10 s on 16 vCPUs (AMD EPYC).", "Our DFT code, r²SCAN single point with band energies, 3 runs (24 atoms, 24 k-points): from 13 s (bands at 48 k-points) to 21 s (bands at 61 k-points) on 16 vCPUs, summing to 54 s.", "Our DFT code, HSE06 single point with band energies (24 atoms, 24 k-points, bands at 4 k-points): 2.8 min on 16 vCPUs (AMD EPYC).", "Our DFT code, r²SCAN single point with band energies (24 atoms, 75 k-points, bands at 4 k-points): 31 s on 4 vCPUs (AMD EPYC).", "Our DFT code, r²SCAN DFPT Γ-point phonons, permittivity and Born charges with their ground state (24 atoms, 24 k-points, further k-points of its own for the field's response): 1.8 min on 16 vCPUs (AMD EPYC).", "Our DFT code, r²SCAN DFPT Γ-point phonons with their ground state (24 atoms, 100 k-points): 3.3 min on 16 vCPUs (AMD EPYC).", "pydefect, finite-size charge corrections, 10 runs: 2 to 3 s each on 4 vCPUs, summing to 21 s.", "Its runs, timed or not, include those on the perfect crystal, and the semilocal search for the defect's structures."]}}